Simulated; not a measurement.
{"formula": "SrCa7Mn5Ti3O22", "space_group": "P1", "property": "Bader charges", "method": {"name": "r²SCAN+U (U = 1.7 eV on Mn and 1.4 eV on Ti), with Bader's analysis of the density", "program": "our DFT code", "known_error": "In our tests on over 100 crystals, our DFT code's and VASP's mean charges of an element differed by 0.01 e in the median, and by about 0.3 e at most, in perchlorates, where our DFT code's match a calculation with all the electrons."}, "notes": ["Sites are numbered by element in the order of the structure's list, and are given only where an element's atoms differ by 0.05 e or more.", "A Bader charge is not an oxidation state: in a salt it's usually smaller, and in an alloy it also counts how the atoms share the space.", "Our own script averages the atoms' charges, and gives any maximum of the density on a bond between two like atoms of a non-metal or metalloid to those atoms.", "The remaining notes are on the crystal's structure and ground state.", "In our tests on oxides, the gap in r²SCAN with a U missed measured ones by 0.5 eV on average, and was about as often too wide as too narrow.", "r²SCAN+U can choose the wrong magnetic order, or give one to a crystal that really has none."], "caution": "The crystal's structure or ground state is in some doubt; see the notes after the results.", "structure": {"cell": {"a": 7.618, "b": 7.718, "c": 7.614, "alpha": 89.3, "beta": 90.44, "gamma": 90.06}, "sites": [["Sr", "1a", -0.0092, -0.0188, -0.004], ["Ca", "1a", 0.5113, 0.4703, 0.5111], ["Ca", "1a", 0.5099, 0.9905, 0.5292], ["Ca", "1a", 0.5026, 0.494, 0.0357], ["Ca", "1a", 0.5094, 0.996, 1.012], ["Ca", "1a", 0.9736, 0.5279, 0.4817], ["Ca", "1a", 0.9632, 0.5073, 0.0177], ["Ca", "1a", 0.999, 0.0193, 0.4854], ["Mn", "1a", 0.2593, 0.7716, 0.2579], ["Mn", "1a", 0.748, 0.2568, 0.2568], ["Mn", "1a", 0.7535, 0.2323, 0.7547], ["Mn", "1a", 0.7437, 0.7515, 0.2596], ["Mn", "1a", 0.7463, 0.7387, 0.7519], ["Ti", "1a", 0.2523, 0.2568, 0.2578], ["Ti", "1a", 0.2423, 0.2775, 0.7555], ["Ti", "1a", 0.2475, 0.7294, 0.7428], ["O", "1a", 0, 0.7337, 0.235], ["O", "1a", -0.0064, 0.7392, 0.7869], ["O", "1a", 0.034, 0.1622, 0.7363], ["O", "1a", 0.2142, 0.0208, 0.2247], ["O", "1a", 0.2349, 0.8555, 0.5429], ["O", "1a", 0.216, 0.3315, -0.0013], ["O", "1a", 0.2952, 0.2295, 0.4978], ["O", "1a", 0.2871, 0.7971, 0.9695], ["O", "1a", 0.2193, 0.5013, 0.6745], ["O", "1a", 0.2976, 0.5296, 0.2838], ["O", "1a", 0.4737, 0.2198, 0.7934], ["O", "1a", 0.5038, 0.23, 0.2096], ["O", "1a", 0.5042, 0.7064, 0.7096], ["O", "1a", 0.5108, 0.8294, 0.2738], ["O", "1a", 0.7117, 0.5041, 0.2855], ["O", "1a", 0.7169, 0.7196, 0.0043], ["O", "1a", 0.7736, 0.4826, 0.7214], ["O", "1a", 0.7229, 0.2021, 0.5029], ["O", "1a", 0.7871, 0.2535, 0.0066], ["O", "1a", 0.7172, 0.9779, 0.7844], ["O", "1a", 0.7868, 0.7882, 0.5038], ["O", "1a", 0.9951, 0.2842, 0.2933]], "relaxed_in": "r²SCAN+U (U = 1.7 eV on Mn and 1.4 eV on Ti)", "starting_structure": "a calculated one from the Materials Project"}, "values": {"mean_charges_e": {"Sr": 1.59, "Ca": 1.6, "Mn": 1.81, "Ti": 2.31, "O": -1.31}, "charges_of_unlike_sites_e": {"Mn1": 1.83, "Mn2": 1.7, "Mn3": 1.84, "Mn4": 1.68, "Mn5": 2.0, "Ti1": 2.36, "Ti2": 2.29, "Ti3": 2.28, "O1": -1.35, "O2": -1.29, "O3": -1.32, "O4": -1.27, "O5": -1.3, "O6": -1.36, "O7": -1.3, "O8": -1.34, "O9": -1.28, "O10": -1.34, "O11": -1.33, "O12": -1.31, "O13": -1.29, "O14": -1.28, "O15": -1.35, "O16": -1.29, "O17": -1.31, "O18": -1.31, "O19": -1.31, "O20": -1.24, "O21": -1.26, "O22": -1.33}, "mean_basin_volumes_Å3": {"Sr": 15.5, "Ca": 11.7, "Mn": 8.4, "Ti": 7.2, "O": 13.0}}, "ground_state": {"method": "r²SCAN+U", "program": "our DFT code", "energy_above_hull_meV_per_atom": 94, "magnetic_order": "ferrimagnetic", "kind_of_order_is_decided_in_this_method": false}, "notes_on_the_results": {"notes": ["The remaining notes are on the crystal's structure and ground state.", "The crystal's relaxation moved far from the starting structure.", "The magnetic order is undecided, since the lowest states are too close to rank with confidence.", "Against the structure on which the magnetic orders were first compared, the lowest one's relaxation strains the crystal by up to 1.3% and shifts atoms by up to 0.13 Å."]}, "run_times": {"this_property": ["Our DFT code, r²SCAN+U single point with Bader charges (38 atoms, 96 k-points, spin-polarised): 4.7 min on 16 vCPUs (Intel Xeon)."]}}